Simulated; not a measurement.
{"formula": "ZrSnO4", "space_group": "I-4m2", "property": "Pockels effect", "method": {"name": "r²SCAN perturbation theory for χ⁽²⁾, the Raman tensors, the Born charges and the vibrations at Γ, in a clamped cell at 0 K and at low optical frequency", "program": "The DFT code, with our own scripts for combining those by Veithen, Gonze and Ghosez's formula", "known_error": "In our tests on ten bulk crystals with gaps over 1.5 eV in r²SCAN, a main entry was typically 16% from the measured one and 0.6 to 1.3 times it, but three or four times off against films of AlN and GaN, and other entries were rougher."}, "notes": ["r is in Voigt's notation, with x, y and z along a, b and c. Symmetry gives the entries that aren't listed, and all change sign in the inverted crystal.", "Each largest value is over all polarisations of the light and directions of the field. The field's sense, which isn't given, is the one that makes r positive, and its parts' signs follow that.", "A field E changes the refractive index n by −n³rE/2.", "The values leave out spin–orbit coupling.", "The remaining notes are on the crystal's structure and ground state.", "The gap in r²SCAN is typically 20 to 30% too narrow, by our tests."], "caution": "The crystal's structure or ground state is in some doubt; see the notes after the results.", "values": {"largest_r_pm_per_V": 3.4, "largest_n3r_pm_per_V": 26.6, "largest_n3r_over_the_permittivity_along_the_field_pm_per_V": 2.38, "of_the_largest_r": {"light_polarised": "at θ = 48° from z and φ = 0° from x", "field": "at θ = 72° from z and φ = 0° from x", "electrons_part_pm_per_V": 0.42, "ions_part_pm_per_V": 2.98, "clamped_permittivity_along_the_field": 11.2, "vibrations_that_give_most": [{"frequency_cm-1": 522, "part_pm_per_V": 2.06, "kinetic_energy": "91% on O"}, {"frequency_cm-1": 271, "part_pm_per_V": 0.34, "kinetic_energy": "86% on O"}]}, "r_pm_per_V": {"r51": 3.25, "r13": 1.9}, "electrons_parts_pm_per_V": {"r51": 0.37, "r13": 0.38}, "ions_parts_pm_per_V": {"r51": 2.88, "r13": 1.53}, "refractive_indices_for_light_polarised": {"across c": 1.982, "along c": 1.992}}, "structure": {"cell": {"a": 3.969, "c": 10.718}, "sites": [["Zr", "2a", 0, 0, 0], ["Sn", "2c", 0, 0.5, 0.25], ["O", "4e", 0, 0, 0.2027], ["O", "4f", 0, 0.5, 0.0541]], "relaxed_in": "r²SCAN", "starting_structure": "a calculated one from the Alexandria database"}, "ground_state": {"method": "r²SCAN", "program": "dft", "energy_above_hull_meV_per_atom": 86, "magnetic_order": "none"}, "notes_on_the_results": {"notes": ["The electrons' response keeps r²SCAN's own gap, which is about 3.9 eV on its k-mesh, though a mesh can miss the band edges. The cell is clamped, as above its acoustic resonances, so the part that a piezoelectric strain adds is left out.", "The product n³r is largest for about the same light and field as r.", "The ratio of n³r to the clamped permittivity along the field is largest for about the same light and field as r.", "The remaining notes are on the crystal's structure and ground state.", "Another structure of this formula, one from Alexandria in space group Cmmm, lies 44 meV per atom below the crystal."]}, "run_times": {"this_property": ["r²SCAN DFPT Raman tensors and χ⁽²⁾ with their ground state (6 atoms, 4×4×4 k-mesh, 6×6×6 k-mesh for the density and further k-points of its own for the field's response): 22 s on 16 vCPUs (Intel Xeon).", "r²SCAN DFPT Γ-point phonons, permittivity and Born charges with their ground state (6 atoms, 128 k-points, further k-points of its own for the field's response): 23 s on 4 vCPUs (AMD EPYC).", "Together these used 7.4 vCPU-minutes."]}}